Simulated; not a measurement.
{"formula": "Fe4Co", "space_group": "Fmmm", "property": "magnetic ground state among collinear orders", "method": {"name": "r²SCAN", "program": "dft", "known_error": "On metals of V to Ni other than oxides and halides in our tests, it told rightly whether a magnet has a net moment or is an antiferromagnet in 82 of 96, made strong magnets' net moments 14% too large on average, and gave moments to 13 of 22 that have no magnetic order. Its competing phases and elements may have used any of our builds. Put on one zero, their energies agreed within 0.13 meV per atom in nine of ten, but about one magnetic run in fifty ended in another state."}, "notes": ["The moments are spins alone, and a site's is that within a sphere whose radius is about 0.4 of its atom's shortest bond.", "A label such as Fe1 counts that element's sites, in the structure's order.", "Moments that are too large can reverse the polarisation's sign, as they do in iron.", "r²SCAN puts the magnetic metals Cr, Fe and Co too low in energy beside many of their compounds, so one that has been made can seem unstable, most of all where that element is among its competing phases.", "In our tests r²SCAN made most magnetic metals' net moments too large, a few by over half. A weak moment can be several times too large, and even a large one may not be real."], "caution": "Some of these results are doubtful; see the notes after them.", "structure": {"cell": {"a": 2.848, "b": 4.03, "c": 20.072}, "sites": [["Fe", "8i", 0, 0, 0.1997], ["Fe", "8i", 0, 0, 0.4015], ["Co", "4a", 0, 0, 0]], "relaxed_in": "r²SCAN", "starting_structure": "a calculated one from the Alexandria database"}, "values": {"magnetic_order": "ferromagnetic", "kind_of_order_is_decided_in_this_method": true, "net_moment_μB_per_formula_unit": 12.41, "magnetisation_T": 2.51, "site_moments_μB": {"Fe1": 2.76, "Fe2": 2.79, "Co": 2.03}, "spin_polarisation_at_fermi_level_percent": -46, "list_of_orders": [{"order": "parallel spins", "energy_meV_per_magnetic_atom": 0}, {"order": "spins opposed in none of the Co–Fe2 pairs at 2.44 Å, 1/3 of the Fe1–Fe1 pairs at 2.47 Å and none of the Fe1–Fe2 pairs at 2.48 Å", "energy_meV_per_magnetic_atom": 69}, {"order": "spins opposed in none of the Co–Fe2 pairs at 2.44 Å, none of the Fe1–Fe1 pairs at 2.47 Å and all of the Fe1–Fe2 pairs at 2.48 Å", "energy_meV_per_magnetic_atom": 162}, {"order": "Co opposed to Fe (spins opposed in all of the Co–Fe2 pairs at 2.44 Å, none of the Fe1–Fe1 pairs at 2.47 Å and none of the Fe1–Fe2 pairs at 2.48 Å) (1.4 μB on Co)", "energy_meV_per_magnetic_atom": 194}]}, "ground_state": {"method": "r²SCAN", "program": "dft", "energy_above_hull_meV_per_atom": 44}, "notes_on_the_results": {"notes": ["By their coarse meshes of k-points, the list's energies can be several meV off.", "The polarisation is averaged over about 0.1 eV, and is negative since it favours the minority spin.", "The crystal lies 44 meV per atom above another structure of this formula, one from Alexandria in space group I4/mmm.", "This is the lowest state found from 22 collinear starts. The list's distances and energies, per Fe or Co atom, are from rougher runs with fewer k-points, on the structure relaxed from parallel spins. With the two compared states relaxed and with the full k-points, the best other state lies 67 meV per Fe or Co atom higher. The list leaves out further states, from +169 up."]}}